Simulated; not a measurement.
{"step": "CH3C(C)C(C)CH3* → CH3C(C)C(C)CH2* + H*", "face": "RuAl(110)", "about": "Part of a network of reactions for the thermal atomic layer deposition of RuAl on itself. The slab was cut from the crystal at rev-vdW-DF2's lattice (a = 2.993 Å), and is 6.3 Å thick, with its lowest 50% of atoms held and Al and Ru outermost. In rev-vdW-DF2 its surface energy is 42% above that of the lowest face that was tried, (100), at chemical potentials midway between those of the film's equilibria with its two neighbouring solids. In rev-vdW-DF2's tests of this slab with Cl, CO and an adatom, a finer k-mesh than the energies' moved an energy of adsorption by up to 0.007 eV (0.4%), a wider cell (where the site was the same) by 0.01 eV (0.6%), and more held layers by 0.05 eV (2.7%), where the percentages are of those energies' mean size. The clean slab has no moment in rev-vdW-DF2, but r²SCAN+rVV10 has a magnetic state that is 1 meV an atom lower, which isn't used.", "method": "Plane-wave PAW DFT in our DFT code. rev-vdW-DF2 made the structures and vibrations, from starts that learned potentials proposed, and r²SCAN+rVV10, optB88-vdW and RPBE are single points on those structures. optB88-vdW is close kin to rev-vdW-DF2, so their agreement shows little, and RPBE has no dispersion, so it binds large fragments too weakly. A star marks what is adsorbed. Each fragment is alone in its cell on a clean face, where a film that grows is crowded and rough. Energies are electronic, with no zero-point energy unless they say so. The slab is Al32Ru32, with its lowest 32 atoms held, in a cell of 1.01 nm² by 25 Å, with a dipole correction. Its k-mesh is 2×2 shifted for structures and 3×3 for energies, which are extrapolated from a Gaussian smearing of 0.2 eV. Each energy had a search for lower electronic states. rev-vdW-DF2's also tested for a magnet, and the other methods have spin only where it found one. Wavenumbers are with the slab held still, so by the reduced mass the stretch of a bond to one of its atoms is too low, by up to about half where that atom is much the lighter. Reactants and products are each at their lowest found, and apart, from runs that aren't among those timed here. Atoms count as bonded within 1.22 times the sum of their covalent radii plus 0.1 Å, and hollows of different stacking aren't told apart.", "search": "The learned potential PET-MAD began 18 scans and 40 guesses with the bonds half made, and refined the lowest, which it also tried at 24 other places. Another learned potential climbed from 32 copies of the lowest tops. DFT tried 2 of the lowest paths, and a lower one may exist. Moves between sites and conformers are taken to be faster than the step. One calculator jumped between all these structures, which is the likely cause of any warning on its trajectory's energy.", "known_errors": ["Against 15 barriers of small molecules on Ru, Rh, Ir and NiAl, derived from measurements (three are those of functionals that match molecular beams, one of them RPBE), the mean absolute error was 0.41 eV (46% of the mean size) in rev-vdW-DF2, 0.50 (55%) in r²SCAN+rVV10, 0.35 (39%) in optB88-vdW and 0.16 (18%) in RPBE. On average rev-vdW-DF2 put the 7 from the gas 0.56 eV (77%) too low, the 5 splittings on the surface 0.29 eV (31%) too low and the 3 recombinations 0.28 eV (22%) too high. In rev-vdW-DF2, 29 differences between them of over 0.2 eV (0.87 on average) were 58% off, and 86% had the right sign. So rev-vdW-DF2 missed our pass mark (0.2 eV and 25%, with differences under 50% off and 85% right in sign). RPBE met it. Trends between faces are barely tested. No measured case had a halogen, a precursor or a large ligand, or was on Mo or a silicide.", "A random 162 steps were searched again on PET-MAD alone, about three times as hard and from another seed. In rev-vdW-DF2 its top was over 0.1 eV lower (about 14% of a typical barrier) in 24, and that much higher in 11. Only 10 of the lower ones were converged saddles that lead to the products, and those were at most 0.5 eV lower.", "As a test of the program alone, VASP made r²SCAN+rVV10 single points on the same structures for 1099 steps of smaller fragments without spin. Its barriers differed from our DFT code's by a mean 0.004 eV (0.6% of their mean size), and by at most 0.03."], "outcome": "The top is a saddle that was converged on DFT's forces, with a negative curvature along its mode. DFT relaxations from its two sides gave the structures before and after it. Those could stop at 0.05 eV/Å, so either may be a shelf and no true minimum.", "top_above_the_reactants_eV": {"rev-vdW-DF2": 0.97, "r²SCAN+rVV10": 0.87, "optB88-vdW": 1.14, "RPBE": 1.25, "range": "0.38 eV, 36% of their mean size (0.27 eV without RPBE)"}, "reaction_energy_eV": {"rev-vdW-DF2": 0.17, "r²SCAN+rVV10": 0.01, "optB88-vdW": 0.33, "RPBE": 0.46, "range": "0.45 eV, 186% of their mean size (0.32 eV without RPBE)", "signs": "too near zero to tell"}, "rates": {"about": "By transition-state theory, at kT/h over the highest in free energy of the top and the two sides, with no tunnelling, diffusion or count of equivalent paths. Where two fragments meet, a constant is per site, and is to be multiplied by both coverages. The adsorbate's atoms vibrate harmonically on a rigid slab, with imaginary modes and those under 50 cm⁻¹ raised to that, which understates the entropy of what is loosely bound.", "°C": [200, 300, 400], "forward": {"rev-vdW-DF2_zero_point_change_to_the_top_eV": -0.15, "rev-vdW-DF2_prefactor_over_the_top_at_300_°C_per_s": "9.7e+11", "log10_rate_constant_per_s": {"rev-vdW-DF2": [3.3, 4.8, 5.9], "r²SCAN+rVV10": [4.4, 5.7, 6.7], "optB88-vdW": [1.5, 3.4, 4.7], "RPBE": [0.3, 2.4, 3.8], "range": [4.1, 3.3, 2.9], "range_without_RPBE": [2.9, 2.3, 2.0]}}, "backward": {"rev-vdW-DF2_zero_point_change_to_the_top_eV": -0.02, "rev-vdW-DF2_prefactor_over_the_top_at_300_°C_per_s": "1.0e+13", "log10_rate_constant_per_s": {"rev-vdW-DF2": [4.6, 6.1, 7.2], "r²SCAN+rVV10": [4.0, 5.6, 6.7], "optB88-vdW": [4.5, 6.0, 7.1], "RPBE": [4.8, 6.3, 7.3], "range": [0.8, 0.7, 0.6], "range_without_RPBE": [0.6, 0.5, 0.5]}}}, "in_rev-vdW-DF2": {"apart": {"CH3C(C)C(C)CH3*": "C to 1 Al and 2 Ru (×2)", "CH3C(C)C(C)CH2*": "C to 1 Al and 2 Ru (×2); C to 1 Ru (×3)", "H*": "H to 2 Ru"}, "along_the_path": {"before": {"eV_against_the_top_on_the_structures_mesh": -0.99, "parting_C3–H5_Å": 1.1, "bonded": "C to 1 Al and 2 Ru (×2)"}, "top": {"eV_against_the_top_on_the_structures_mesh": 0.0, "parting_C3–H5_Å": 1.41, "bonded": "C to 1 Al and 2 Ru (×2); C to 1 Ru (×3); H to 1 Ru"}, "after": {"eV_against_the_top_on_the_structures_mesh": -0.53, "parting_C3–H5_Å": 2.35, "bonded": "C to 1 Al and 2 Ru (×2); C to 1 Ru (×3); H to 1 Al and 2 Ru"}}, "at_the_top": {"bonds_to_the_slab_Å": {"C1–Ru(s)": [1.89, 2.09], "C1–Al(s)": [2.19], "C2–Ru(s)": [2.26], "C3–Ru(s)": [2.31], "H5–Ru(s)": [1.76], "C7–Ru(s)": [2.46], "C8–Ru(s)": [1.93, 2.0], "C8–Al(s)": [2.19]}, "own_bonds_Å": {"C1–C2": 1.43, "C2–C3": 1.48, "C2–C7": 1.51, "C7–C8": 1.43, "C7–C9": 1.52}, "bader_charge_e": -1.52, "bader_charges_e": {"C1": -0.71, "C2": -0.1, "C3": -0.09, "C7": -0.08, "C8": -0.72, "C9": 0.04}, "work_function_eV": {"clean": 4.91, "with_it": 4.25}, "d_band_centre_of_the_bonded_atoms_when_clean_eV": -0.83, "largest_move_of_a_slab_atom_Å": 0.32, "wavenumbers_cm-1": "744i 91 155 174 203 248 256 301 382 412 452 466 484 545 585 611 754 906 963 992 1048 1069 1084 1175 1223 1291 1351 1408 1422 1434 1581 2913 2990 3001 3034 3079", "structure_Å": "C1 0.00 0.00 1.32; C2 -1.20 -0.41 1.98; C3 -1.11 -1.78 2.52; H4 -0.20 -2.01 3.09; H5 -1.13 -2.81 1.54; H6 -2.02 -2.16 3.00; C7 -2.44 0.45 2.10; C8 -2.53 1.62 1.30; C9 -3.24 0.32 3.38; H10 -2.59 0.49 4.26; H11 -3.70 -0.67 3.48; H12 -4.05 1.06 3.39; Al(s) -1.27 0.78 -0.28; Ru(s) -0.54 -1.73 0.28; Ru(s) 1.26 0.68 0.07; Ru(s) -3.86 0.71 0.11; Ru(s) -2.19 3.12 0.13"}}, "run_times": ["a search for a fragment's poses with the learned potential PET-MAD (76 atoms): 678 s on 16 vCPUs (Intel Xeon).", "a search for a step's saddles with the learned potential PET-MAD (76 atoms): 755 s on 16 vCPUs (AMD EPYC).", "rev-vdW-DF2 search for a saddle and its ends in our DFT code, with the learned potential PET-MAD choosing the steps (76 atoms): 641 s on 16 vCPUs (Intel Xeon).", "rev-vdW-DF2 relaxation of a slab in our DFT code (64 atoms): 22 s on 16 vCPUs (AMD EPYC).", "rev-vdW-DF2 single point on a slab in our DFT code, with a search for lower electronic states, 3 runs (64 to 76 atoms): 15 to 615 s each on 16 vCPUs (AMD EPYC, Intel Xeon).", "r²SCAN+rVV10 single point on a slab in our DFT code, with a search for lower electronic states, 2 runs (64 to 76 atoms): 144 to 202 s each on 16 vCPUs (Intel Xeon).", "optB88-vdW single point on a slab in our DFT code, with a search for lower electronic states, 2 runs (64 to 76 atoms): 29 to 76 s each on 16 vCPUs (AMD EPYC, Intel Xeon).", "RPBE single point on a slab in our DFT code, with a search for lower electronic states, 2 runs (64 to 76 atoms): 24 to 46 s each on 16 vCPUs (AMD EPYC, Intel Xeon).", "searches for saddles and their ends with a learned potential, and not DFT (76 atoms): 15 s on one shared H100.", "rev-vdW-DF2 force constants of an adsorbate by finite differences in our DFT code, 2 runs (76 atoms): 533 to 1,370 s each on 16 vCPUs (AMD EPYC, Intel Xeon)."]}